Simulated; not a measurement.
{"series": "RuH(PF3)* → RuH* + PF3*, on the clean faces of conductors", "what_changes": "the face", "about": "These values are gathered from the members' own records, and the series may have further members that aren't given here. A pair of members is compared in the methods that have both. The methods disagree on it if two put it in opposite orders, each by more than any stated margin, and it's otherwise too close to tell if one is within that margin. Signs are counted likewise. A percentage is null where the mean size is within the margin. Agreement between methods doesn't show that they're right.", "quantities": [{"quantity": "the reaction's energy, in eV"}, {"quantity": "the barrier, as the rise from the reactants to the highest of them, the top and the products, in eV", "methods_and_checks": ["Plane-wave PAW DFT. rev-vdW-DF2 made the structures and vibrations, from starts that learned potentials proposed, and r²SCAN+rVV10, optB88-vdW and RPBE are single points on those structures. optB88-vdW is close kin to rev-vdW-DF2, so their agreement shows little, and RPBE has no dispersion, so it binds large fragments too weakly. A star marks what is adsorbed. Each fragment is alone in its cell on a clean face, where a film that grows is crowded and rough. Energies are electronic, with no zero-point energy unless they say so. Against 15 barriers of small molecules on Ru, Rh, Ir and NiAl, derived from measurements (three are those of functionals that match molecular beams, one of them RPBE), the mean absolute error was 0.41 eV (46% of the mean size) in rev-vdW-DF2, 0.50 (55%) in r²SCAN+rVV10, 0.35 (39%) in optB88-vdW and 0.16 (18%) in RPBE. On average rev-vdW-DF2 put the 7 from the gas 0.56 eV (77%) too low, the 5 splittings on the surface 0.29 eV (31%) too low and the 3 recombinations 0.28 eV (22%) too high. In rev-vdW-DF2, 29 differences between them of over 0.2 eV (0.87 on average) were 58% off, and 86% had the right sign. So rev-vdW-DF2 missed our pass mark (0.2 eV and 25%, with differences under 50% off and 85% right in sign). RPBE met it. Trends between faces are barely tested. No measured case had a halogen, a precursor or a large ligand, or was on Mo or a silicide. In all 26 whole reactions that were checked against tabulated enthalpies (of metal halides, carbonyls and RuO₄), all four methods put the way from the gaseous precursor to the film too far uphill, by a mean 1.6 to 1.9 eV a molecule (47% to 57% of the mean size). Their spread doesn't show this error, and how it's shared among the steps is unknown."], "members": [{"member": "CsCl-type RuSi(110)", "rev-vdW-DF2": 1.08, "r²SCAN+rVV10": 1.2, "optB88-vdW": 1.08, "RPBE": 1.19}, {"member": "Ru(0001)", "note": "The saddle's mode hardly changes the reacting Ru–F distance, so it's mainly another motion, such as a turn, a slide or an approach to the slab. RuH(PF3)* has a ligand that touches its Ru only by another atom than the usual P, which is 3.30 Å away. RuH(PF3)* is 0.31 eV higher in rev-vdW-DF2 in the lowest pose found with no bond past the usual limit. ", "rev-vdW-DF2": 0.5, "r²SCAN+rVV10": 0.58, "optB88-vdW": 0.49, "RPBE": 0.46}, {"member": "RuAl(100)", "rev-vdW-DF2": 1.77, "r²SCAN+rVV10": 1.97, "optB88-vdW": 1.7, "RPBE": 1.75}, {"member": "RuAl(110)", "note": "RuH(PF3)* has a ligand that touches its Ru only by another atom than the usual P, which is 3.48 Å away. On a rigid slab the saddle has no imaginary mode, so its lowest one is left out of the rates.", "rev-vdW-DF2": 0.11, "r²SCAN+rVV10": 0.17, "optB88-vdW": 0.12, "RPBE": 0.05}]}]}